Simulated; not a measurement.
{"formula": "Gd2MgO2Se2", "space_group": "P4_2/nmc", "property": "orbital make-up of the electronic states", "method": {"name": "r²SCAN, with Löwdin's projections of the states", "program": "our DFT code", "known_error": "In our tests on 61 crystals, our DFT code and VASP agreed within 0.05 eV on a centre and 1 point on a share nine times in ten, but another choice of orbitals often changes a share by 10 to 60% of itself, and typically moves a centre by 0.1 eV, or by 0.3 for an early metal's d and 0.7 for a metal's p."}, "notes": ["Our DFT code projects the states on free atoms' orbitals, made orthogonal by Löwdin's method, and our own script averages over energy, so counts and shares are approximate.", "A shell's centre is the mean energy of the middle 80% of its filled states, over all its element's atoms, and its marks are the means around their 10% and 90% points. Its count includes its share of the bonds, so a formally empty shell has one too.", "What a shell has below the lowest energy that is counted, as in the 2s bands of N, O and F, is left out, so its count can be short.", "r²SCAN puts Gd's filled 4f states about 3 eV too high, and its empty ones too low.", "Energies are from the valence-band top, and states are counted down to −12 eV. A shell may have gaps between its marks, so its centre is a mean and needn't be a level. Weight in a distant band can pull a mark far out, and the centre too.", "The shares of the highest filled and the lowest empty state are means over any states that are degenerate with them. Those within 0.3 eV can differ, since a flatter band nearby can outweigh that state.", "The rest of the states lies in shells that aren't named, such as most elements' outer s, or in no orbital, as between the atoms. At the lowest empty state it is so large that the named shells are a poor description. Most metals' empty p shells aren't projected on, so their neighbours' counts and shares take in part of that weight.", "The d shell of Gd is wide enough to take in part of the neighbours' states, so its weight in the filled states can be too high.", "These states are calculated without spin–orbit coupling, which would split Gd 4f and Se 4p.", "The remaining notes are on the crystal's structure and ground state.", "The gap in r²SCAN is typically 20 to 30% too narrow, by our tests.", "r²SCAN can choose the wrong magnetic order, or give one to a crystal that really has none."], "values": {"filled_shells": {"Gd 5d": {"electrons_per_atom": 1.3, "centre_eV": -3.29, "lower_mark_eV": -6.1, "upper_mark_eV": -1.5}, "Gd 4f": {"electrons_per_atom": 7.1, "centre_eV": -3.65, "lower_mark_eV": -4.0, "upper_mark_eV": -3.0}, "O 2p": {"electrons_per_atom": 4.8, "centre_eV": -3.05, "lower_mark_eV": -4.3, "upper_mark_eV": -1.6}, "Se 4p": {"electrons_per_atom": 5.1, "centre_eV": -1.77, "lower_mark_eV": -3.5, "upper_mark_eV": -0.6}}, "shares_within_0.3_eV_of_the_valence_band_top_percent": {"Se 4p": 87, "Gd 5d": 5, "O 2p": 5, "Gd 4f": 1, "the rest": 2}, "shares_within_0.3_eV_of_the_conduction_band_bottom_percent": {"Gd 5d": 44, "Gd 4f": 21, "O 2p": 2, "Se 4p": 1, "the rest": 32}, "shares_of_the_highest_filled_state_percent": {"Se 4p": 88, "Gd 5d": 6, "O 2p": 4, "Gd 4f": 1, "the rest": 1}, "shares_of_the_lowest_empty_state_percent": {"Gd 5d": 31, "Gd 4f": 9, "O 2p": 3, "the rest": 57}}, "structure": {"origin_choice": 2, "cell": {"a": 3.898, "c": 18.356}, "sites": [["Gd", "4d", 0.25, 0.25, 0.0629], ["Mg", "2a", 0.75, 0.25, 0.75], ["O", "4c", 0.75, 0.25, 0.5007], ["Se", "4d", 0.25, 0.25, 0.3421]], "relaxed_in": "r²SCAN", "starting_structure": "a calculated one, made by putting other elements into a structure from the Materials Project or the Crystallography Open Database and relaxing it with the learned potential PET-OMat"}, "ground_state": {"method": "r²SCAN", "program": "our DFT code", "energy_above_hull_meV_per_atom": 29, "magnetic_order": "antiferromagnetic"}, "run_times": {"this_property": ["Our DFT code, r²SCAN single point with density of states (14 atoms, 147 k-points, 588-point k-mesh for the density of states, spin-polarised): 50 s on 16 vCPUs (AMD EPYC)."]}}